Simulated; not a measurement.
{"what": "The passage of one Cs atom through monolayer 1T-PtS₂ with two S vacancies, one in each face and as close as they can be.", "series": ["Metals through monolayer 1T-PtS₂ with two S vacancies, one in each face and as close as they can be (the metal changes)", "Cs through openings in monolayer 1T-PtS₂ (the opening changes)", "Cs through sheets with two chalcogen vacancies, one in each face and as close as they can be (the sheet changes)"], "method": "Plane-wave PAW DFT in our DFT code, with a smooth cutoff about 570 eV, Gaussian smearing of 0.01 eV, a dipole correction and a search for lower electronic states at each minimum and top. Structures, and every value that names no other method, are from r²SCAN+rVV10 on Γ alone, at its own lattice constant. The values of HSE06+rVV10, rev-vdW-DF2, RPBE are single points at those structures, and not their own minima or saddles. HSE06's rVV10 has our DFT code's own fitted damping. RPBE has no dispersion. Each value under energies includes the change that r²SCAN+rVV10 gave on a Γ-centred 3×3 k-mesh. The periodic cell is neutral, with one guest, and the sheet free-standing, with no substrate, metal film or field. Energies are static, with no zero-point or thermal terms, and with collinear spin and no spin–orbit coupling.", "search": "The learned potential PET-MAD-S 1.6 proposed the structures: it dropped the atom on up to ten spots of each face (or of one, where they're alike) and put it at 16 random places in the sheet, all within 3.3 Å of the defect's middle, and relaxed 14 ways through, of which 3 had their minima relaxed in DFT. The minima and tops given here were then relaxed in r²SCAN+rVV10, with every atom free and the cell fixed, the tops by a climbing elastic band. The atom was also dropped into the widest channel in r²SCAN+rVV10 itself. The path is the lowest over all those hops, which may be joined through copies by symmetry. Hops that looked far lower than the highest weren't climbed. No path was tried on which the atom stays behind in place of one of the sheet's, so a lower route may exist.", "lab_check": "The barriers are unchecked, as we found no measured one for a metal's passage through a known opening. Against related measurements, mostly on supported sheets or bulk crystals, r²SCAN+rVV10 missed two of our marks. Taking a top under the free atom's energy plus 0.3 eV as passable, it gave 4 of 5 reported outcomes (3 of them inferred with DFT's help), but not the only one that was blocked, Au at bilayer silica. For K on graphene it gave a binding 46% (0.46 eV) stronger, and a height just over 7% lower, than those on graphite, against marks of 25% and 7%. It met our marks on 6 bond lengths in graphene's holes (1.2% off on average; 4 are EXAFS fits of N-doped carbon powders) and on adatoms' sites and magnetism (5 of 6 right, but not Co's site).", "known_errors": "The search can miss a lower path or minimum. A second one, with other random starts and twice the effort, moved 5 of 58 random cases' barriers by over 0.1 eV: one down by 0.4 eV (53%), and four up by 8 to 14%. Another learned potential led DFT to a barrier over 0.1 eV lower in 2 of 27 (by 4 to 5%), and to such a deeper minimum in 1 of 28 (by 7% of its binding). Cells about twice as large moved 10 barriers by 0.05 eV on average (1.5% of their mean, but 45% of the smallest), and their binding energies by up to 7%, though the cases that depend most on the k-mesh weren't among them. In 4 cases VASP, on the same structures, differed by up to 0.02 eV in the barrier (at most 8%) and up to 0.13 eV in the binding energy (29% of that one).", "definitions": "A minimum counts if the guest has pulled none of the sheet's atoms from its place and lies within 4.1 Å of the defect's axis, or else only where no other was found. A landing is the lowest such one that an atom dropped from that side relaxed into, which can lie within the sheet, or at which the proposed paths stopped at over 1.8 Å from the middle on that side, if the way from there has the same top. A barrier is the path's top over that landing, so it leaves out the energy to get away again afterwards. The binding energy is the free atom's and the empty sheet's, less that of the deepest minimum that counts, which needn't lie on the path. A height is over the sheet's middle plane, as that lies about the atom. The solid metal is bcc Cs.", "empty_sheet": {"cell": "Pt16S30", "unstrained_lattice_constant_A": 3.524, "faces_are_alike": true, "widest_straight_channel_radius_to_the_nuclei_A": 1.9, "cell_moment_muB": {"r²SCAN+rVV10": 0.0, "HSE06+rVV10": 0.0, "rev-vdW-DF2": 0.0, "RPBE": 0.0}, "highest_filled_and_lowest_empty_level_from_the_upper_vacuum_eV": {"r²SCAN+rVV10": [-6.14, -5.29], "HSE06+rVV10": [-6.33, -5.17]}, "about": "This is the lowest form that was found from starts near the plain cut. One whose atoms have hopped to other sites could be lower.", "largest_move_as_the_opening_relaxed_A": 0.17}, "free_atom_moment_muB": {"r²SCAN+rVV10": 1.0, "HSE06+rVV10": 1.0, "rev-vdW-DF2": 1.0, "RPBE": 1.0}, "energies": {"barrier_from_above_eV": {"r²SCAN+rVV10": 4.84, "HSE06+rVV10": 4.44, "rev-vdW-DF2": 4.87, "RPBE": 5.08}, "binding_energy_eV": {"r²SCAN+rVV10": 3.7, "HSE06+rVV10": 3.77, "rev-vdW-DF2": 3.28, "RPBE": 2.79}, "top_over_the_free_atom_eV": {"r²SCAN+rVV10": 1.15, "HSE06+rVV10": 0.66, "rev-vdW-DF2": 1.59, "RPBE": 2.29}, "deepest_minimum_over_the_solid_metal_eV": {"r²SCAN+rVV10": -2.92}, "top_over_the_solid_metal_eV": {"r²SCAN+rVV10": 1.92}, "deepest_minimum_over_an_adatom_on_the_perfect_sheet_eV": {"r²SCAN+rVV10": -1.26, "HSE06+rVV10": -1.47, "rev-vdW-DF2": -1.1, "RPBE": -1.02}, "top_over_an_adatom_on_the_perfect_sheet_eV": {"r²SCAN+rVV10": 3.58, "HSE06+rVV10": 2.97, "rev-vdW-DF2": 3.76, "RPBE": 4.06}}, "agreement": {"barrier_from_above": "The 4 functionals span 0.64 eV (13% of r²SCAN+rVV10's value), and agree on the sign.", "binding_energy": "The 4 functionals span 0.98 eV (26% of r²SCAN+rVV10's value), and agree on the sign.", "top_over_the_free_atom": "The 4 functionals span 1.63 eV (142% of r²SCAN+rVV10's value), and agree on the sign."}, "rates": {"about": "log₁₀ of the passages a second of an atom at the upper landing, by Arrhenius's law with an assumed, and not calculated, attempt frequency of 10¹³ per second. It leaves out getting away on the far side, and the atom's leaving by easier ways.", "at_100_C": {"r²SCAN+rVV10": -52.4, "HSE06+rVV10": -47.0, "rev-vdW-DF2": -52.8, "RPBE": -55.6, "spread_in_decades": 8.6}, "at_400_C": {"r²SCAN+rVV10": -23.2, "HSE06+rVV10": -20.2, "rev-vdW-DF2": -23.5, "RPBE": -25.0, "spread_in_decades": 4.8}}, "landing_from_above": {"height_A": 3.21, "nearest_neighbours_A": {"Pt": [3.72, 3.73, 3.82]}, "guest_hirshfeld_moment_muB": 0.01, "guest_bader_charge_e": 0.88, "largest_move_of_a_sheet_atom_A": 0.08, "cell_moment_muB": {"r²SCAN+rVV10": 1.0, "HSE06+rVV10": 1.0, "rev-vdW-DF2": 1.0, "RPBE": 1.0}, "highest_filled_and_lowest_empty_level_from_the_upper_vacuum_eV": {"r²SCAN+rVV10": [-4.48, -3.91], "HSE06+rVV10": [-4.96, -3.75]}}, "top_of_the_path": {"height_A": 0.5, "nearest_neighbours_A": {"Pt": [2.97, 2.97, 3.09, 3.73], "S": [3.5, 3.5]}, "guest_hirshfeld_moment_muB": 0.02, "guest_bader_charge_e": 0.79, "sheet_bonds_opened": ["Pt–S from 2.35 to 4.37 Å", "Pt–S from 2.35 to 4.37 Å"], "largest_move_of_a_sheet_atom_A": 1.92, "cell_moment_muB": {"r²SCAN+rVV10": 1.0, "HSE06+rVV10": 1.0, "rev-vdW-DF2": 1.0, "RPBE": 1.0}, "highest_filled_and_lowest_empty_level_from_the_upper_vacuum_eV": {"r²SCAN+rVV10": [-5.52, -4.96], "HSE06+rVV10": [-5.9, -4.77]}, "energy_of_bending_the_sheet_alone_eV": 4.69}, "path": {"about": "From above to below, in r²SCAN+rVV10, without the finer mesh. Energies count from the landing from above, and the images' include the smearing's entropy.", "steps": [{"minimum_eV": 0.0, "height_A": 3.21, "nearest_neighbours_A": {"Pt": [3.72, 3.73, 3.82]}}, {"hop": "climbed", "top_eV": 4.95, "images_height_A": [3.21, 3.1, 2.97, 2.18, 0.5, -0.88, -2.74, -2.98, -3.21], "images_eV": [0.0, 1.03, 3.63, 4.27, 4.95, 4.23, 3.02, 1.91, 0.0], "images_cell_moment_muB": [1.0, 1.0, 1.0, 1.0, 1.0, 1.0, 1.0, 1.0, 1.0]}, {"minimum_eV": 0.0, "height_A": -3.21, "nearest_neighbours_A": {"Pt": [3.72, 3.73, 3.82]}}], "crosses_this_far_from_the_axis_A": 0.5, "higher_paths_tops_eV": [5.08, 5.3]}, "structures": {"about": "Cartesian positions in Å, from r²SCAN+rVV10, of the guest and of 24 of the sheet's atoms about its way.", "cell": [[14.094, 0.0, 0.0], [-7.047, 12.206, 0.0], [0.0, 0.0, 16.0]], "empty": ["Pt -0.80 1.38 0.00", "Pt -2.62 4.54 0.00", "S -0.84 3.47 1.19", "S -2.58 2.47 -1.19", "Pt 2.62 -4.54 0.00", "Pt 0.80 -1.38 0.00", "S 2.58 -2.47 1.19", "S 0.84 -3.47 -1.19", "Pt 2.59 1.50 -0.08", "S 4.33 0.50 1.22", "S 2.55 -0.49 -1.29", "Pt 0.87 4.53 -0.05", "S 2.60 3.50 1.22", "S 0.85 2.45 -1.29", "Pt 4.35 -1.51 -0.05", "S 4.42 2.55 -1.22", "S -4.42 -2.55 1.22", "Pt -4.35 1.51 0.05", "S -2.55 0.49 1.29", "S -4.33 -0.50 -1.22", "Pt -0.87 -4.53 0.05", "Pt -2.59 -1.50 0.08", "S -0.85 -2.45 1.29", "S -2.60 -3.50 -1.22"], "landing_from_above": ["Cs 0.88 0.50 3.16", "Pt -0.78 1.39 -0.06", "Pt -2.63 4.55 0.01", "S -0.84 3.52 1.22", "S -2.64 2.51 -1.23", "Pt 2.62 -4.55 0.01", "Pt 0.82 -1.37 -0.06", "S 2.63 -2.49 1.22", "S 0.85 -3.55 -1.23", "Pt 2.57 1.49 -0.11", "S 4.31 0.49 1.22", "S 2.57 -0.50 -1.31", "Pt 0.87 4.54 -0.05", "S 2.58 3.49 1.22", "S 0.85 2.47 -1.31", "Pt 4.36 -1.52 -0.05", "S 4.44 2.56 -1.22", "S -4.42 -2.55 1.23", "Pt -4.36 1.52 0.06", "S -2.52 0.50 1.23", "S -4.35 -0.49 -1.22", "Pt -0.87 -4.54 0.06", "Pt -2.60 -1.50 0.05", "S -0.83 -2.43 1.23", "S -2.60 -3.52 -1.22"], "top_of_the_path": ["Cs 0.47 0.27 0.72", "Pt -1.78 2.04 1.51", "Pt -2.61 4.63 -0.02", "S -0.74 4.03 1.39", "S -2.38 2.33 -0.65", "Pt 2.70 -4.58 -0.02", "Pt 0.88 -2.56 1.51", "S 3.12 -2.66 1.39", "S 0.83 -3.22 -0.65", "Pt 2.87 1.66 -0.65", "S 4.38 0.59 0.87", "S 2.89 -0.40 -1.72", "Pt 0.93 4.58 -0.25", "S 2.70 3.50 0.87", "S 1.10 2.70 -1.72", "Pt 4.43 -1.49 -0.25", "S 4.65 2.69 -1.63", "S -4.71 -2.72 1.32", "Pt -4.46 1.49 0.12", "S -3.15 0.23 1.74", "S -4.28 -0.51 -1.14", "Pt -0.94 -4.60 0.12", "Pt -2.74 -1.58 0.27", "S -1.37 -2.84 1.74", "S -2.58 -3.45 -1.14"]}, "run_times": ["relaxation with r²SCAN+rVV10 in our DFT code (3 atoms): 8 s on 8 vCPUs (AMD EPYC).", "starting structures, relaxed by the learned potential PET-MAD-S 1.6 (46 atoms): 41 s on 4 vCPUs (AMD EPYC).", "r²SCAN+rVV10 relaxations in our DFT code, with searches for lower electronic states, 19 runs (46 to 47 atoms): 76 to 275 s each on 16 vCPUs (AMD EPYC, Intel Xeon).", "a search for resting places and paths, by the learned potential PET-MAD-S 1.6 (47 atoms): 385 s on 8 vCPUs (Intel Xeon).", "r²SCAN+rVV10 climbing elastic band in our DFT code, with a search for lower electronic states at its top, 3 runs (47 atoms): 1,476 to 2,641 s each on 16 vCPUs (AMD EPYC, Intel Xeon).", "single points in our DFT code, with searches for lower electronic states, by r²SCAN+rVV10, rev-vdW-DF2, RPBE, 4 runs (1 to 47 atoms): 45 to 1,027 s each on 16 vCPUs (AMD EPYC, Intel Xeon).", "HSE06+rVV10 single point in our DFT code, started from r²SCAN+rVV10's, with searches for lower electronic states, 3 runs (1 to 47 atoms): 14 to 40 s each on one H100.", "single points in our DFT code, with searches for lower electronic states, by r²SCAN+rVV10 (46 atoms): 324 s on 16 vCPUs (AMD EPYC 9755).", "HSE06+rVV10 single point in our DFT code, started from r²SCAN+rVV10's, with searches for lower electronic states (46 atoms): 42 s on one H200.", "r²SCAN+rVV10 relaxation of the solid metal in our DFT code (1 atoms): 14 s on 8 vCPUs (AMD EPYC)."]}